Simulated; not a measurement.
{"formula": "Ba3(BO3)P", "space_group": "P6_3/mmc", "property": "point defect", "of": {"defect": "P vacancy"}, "method": {"name": "r²SCAN supercell at one k-point, searched from several starting structures in PBEsol, corrected for its size, and set against HSE06's band edges", "program": "VASP 6.6.1, with our DFT code for the band edges and the permittivity, and pydefect 0.10.1 for the correction", "known_error": "Seven anion vacancies' levels were 0.6 eV from measured ones on average; formation energies were 0.5 eV off for Schottky and Frenkel pairs, nearly all in halides, and a like calculation of neutral oxygen vacancies was 0.8 eV off."}, "notes": ["Charges from +3 to +1 were calculated, in a supercell of 48 atoms whose images lie 9.6 Å apart. There, at one mean-value k-point, away from Γ, VASP relaxed five defect structures with PBEsol, and then, with r²SCAN, the best at each charge that the defect held. A relaxation stops, often at its first step in the second functional, once it is predicted to gain under 4 meV more in the first or 8 meV in the second, and that gain is counted. One that runs out of steps may have up to 50 meV left. The size correction (after Kumagai and Oba) uses a static permittivity of 14.5 to 15.4 by axis.", "The remaining notes are on the crystal's structure and ground state.", "The gap in r²SCAN is typically 20 to 30% too narrow, by our tests."], "caution": "Some of these results are doubtful; see the notes after them.", "structure": {"cell": {"a": 5.515, "c": 13.615}, "sites": [["Ba", "2b", 0, 0, 0.25], ["Ba", "4f", "1/3", "2/3", 0.5989], ["B", "2c", "1/3", "2/3", 0.25], ["P", "2a", 0, 0, 0], ["O", "6h", 0.4785, 0.957, 0.25]], "relaxed_in": "r²SCAN", "starting_structure": "a measured one from the Crystallography Open Database"}, "values": {"host_band_gap_eV": 2.27, "stable_charges": [2, 1, 0], "further_charges_may_be_stable": true, "transition_levels": [{"charges": "+2/+1", "above_valence_band_eV": 0.89, "below_conduction_band_eV": 1.38}, {"charges": "+1/0", "above_valence_band_eV": null, "below_conduction_band_eV": null}], "formation_energy_with_fermi_level_at_valence_band_top_eV": {"+2": -1.6, "+1": -0.71, "0": null}, "formation_energy_with_fermi_level_in_mid_gap_eV": 0.43, "growth_for_these_energies": {"favours_the_defect": "most", "chemical_potentials_from_elements_at_0_K_eV": {"P": -2.93}, "in_equilibrium_with": ["solid Ba₃(BO₃)₂ from our own calculations", "solid BaB₆ from the Materials Project", "solid BaO from the Materials Project"]}, "opposite_growth": {"chemical_potentials_from_elements_at_0_K_eV": {"P": -0.73}, "in_equilibrium_with": ["solid Ba₃(BO₃)₂ from our own calculations", "solid Ba₃P₄ from the Materials Project"], "adds_to_formation_energy_eV": 2.2}, "unpaired_electrons": {"+2": 1, "+1": 0}, "capture_of_a_carrier": {"charge_before": 2, "captures": "electron", "zero_phonon_line_eV": 1.38, "relaxation_energy_eV": 0.46, "mean_phonon_energy_meV": 32, "huang_rhys_factor": 14.3, "classical_barrier_to_nonradiative_capture_eV": 0.46, "emission_peak_if_radiative_eV": 0.92, "emission_width_at_300_K_eV": 0.39}}, "ground_state": {"method": "r²SCAN", "program": "our DFT code", "energy_above_hull_meV_per_atom": 0, "magnetic_order": "none"}, "notes_on_the_results": {"notes": ["Aligned by the mean electrostatic potential, HSE06's valence-band top lies 0.34 eV below r²SCAN's, and its conduction-band bottom 0.21 eV above r²SCAN's, whose gap is 1.73 eV with the supercell's settings. Unless it is said below, a deep level stays put while those edges move, so its depth changes by that edge's shift.", "The level (+1/0) isn't settled: at a charge of 0, its electron might trap itself in so polar a crystal, and no distortion that would trap it was calculated. It isn't known whether the defect can turn negative.", "At a charge of +2, with one unpaired electron, its 8 nearest Ba (at first 3.40 to 3.46 Å away) move about 0.15 Å outwards. At a charge of +1, its 8 nearest Ba (at first 3.40 to 3.46 Å away) move about 0.1 Å outwards.", "At a charge of +2 the defect can capture an electron from the conduction-band bottom, which frees 1.38 eV. The atoms then move, by 2.5 amu^½ Å in mass-weighted distance, and give 0.46 eV to phonons, so the emission peaks at 0.92 eV. Of that relaxation, 0.29 eV is the correction for the cell's size, mostly for the ions' polarisation beyond it. The motion and its forces are only those within the cell. By the forces that set off that motion, the phonons' mean energy is 32 meV, and so the Huang–Rhys factor is 14. That makes the band 0.29 eV wide at half its height in the cold, and 0.39 eV at 300 K. The two states' parabolas cross 0.46 eV up, which is the classical barrier to capture without light. Any error in HSE06's gap passes into these energies. Stiff modes rule the phonons' mean energy, so the Huang–Rhys factor is a lower bound. In our tests in GaN, this method's emission peaks were 0.15 to 0.9 eV too low.", "These further numbers aren't settled. With a calculated band mass of 0.92 free-electron masses, a hydrogen-like model would bind the electron at a charge of 0 by roughly 0.057 eV.", "These numbers aren't settled, and are only for information. With the Fermi level at the valence-band top, the formation energy came out at −1.38 eV at a charge of +3 and 1.50 eV or less at 0. A bound isn't a run's energy, but that of the next charge with a weakly bound carrier added.", "O₂ is taken as no richer than at 1000 K and 1 bar, and all else is at 0 K. With the Fermi level less than 0.80 eV above the valence-band top its energy is below zero, so it would form until it had pushed the Fermi level back."]}, "run_times": {"this_property": ["Our DFT code, r²SCAN single point (16 atoms, 32 k-points): 7 s on 4 vCPUs (AMD EPYC).", "Our DFT code, HSE06 single point with band energies (16 atoms, 32 k-points, bands at 1 k-point): 40 s on 16 vCPUs (AMD EPYC).", "Our DFT code, r²SCAN single point with band energies (16 atoms, 81 k-points, bands at 4 k-points): 11 s on 4 vCPUs (AMD EPYC).", "Our DFT code, r²SCAN DFPT Γ-point phonons, permittivity and Born charges with their ground state (16 atoms, 50 k-points, further k-points of its own for the field's response): 51 s on 16 vCPUs (AMD EPYC).", "pydefect, finite-size charge corrections, 12 runs: 2 to 4 s each on 4 vCPUs, summing to 28 s.", "Its runs, timed or not, include those on the perfect crystal, and any on an element, but not those behind its hull of competing phases."]}}